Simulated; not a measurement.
{"formula": "CaIrPN", "space_group": "P4/nmm", "property": "optical response and colour of a metal", "method": {"name": "r²SCAN", "program": "dft", "known_error": "In our tests on 21 metals, its reflectance near 633 nm missed the measured one by 4 percentage points in the median, but by 19 to 28 in copper, TiN and AuAl₂, and in an earlier test by 38 in VN."}, "notes": ["The spectrum is that of independent particles, without local fields or spin–orbit coupling. The free electrons' damping isn't calculated, but taken as 0.1 eV. The transitions between bands are smeared by 0.1 eV, and their lifetimes, which would smooth peaks and dips, are left out.", "A reflectance is a flat surface's at normal incidence, and the colour is that of its mirror reflection in daylight. They and ε are means over polarisations. The film is free-standing and has that mean ε, and the sunlight is AM1.5G. The sphere is far smaller than the wavelength, and a value for a range is a mean over photon energy. The dip is the lowest clear local minimum from 390 to 750 nm, and its place is only rough.", "The lowest plasmon is taken as the first energy at which ε₁ rises through zero with an ε₂ under 2, or under 5 if that zero is sharp. The strongest peak of energy loss can lie far higher."], "values": {"unscreened_plasma_energy_of_free_electrons_eV": 3.16, "least_unscreened_plasma_energy_over_polarisations_eV": 2.28, "polarisation_of_plasmon_and_onset": "across c", "lowest_plasmon_eV": 1.05, "interband_onset_eV": 1.24, "width_of_clear_window_above_plasmon_eV": 0.19, "reflectance_percent": {"450 nm": 26, "550 nm": 27, "633 nm": 26, "650 nm": 26}, "permittivity_at_633_nm": {"ε1": 6.9, "ε2": 4.5}, "dip_in_reflectance": {"wavelength_nm": 440, "reflectance_percent": 23}, "interband_ε2": {"0.5 eV": 0.03, "0.75 eV": 0.05, "1 eV": 0.06, "1.25 eV": 0.93, "1.5 eV": 3.9, "2 eV": 4.3, "3 eV": 3.1, "5 eV": 8.0}, "colour_CIELAB": {"L*": 58, "a*": 1, "b*": 1, "C*": 2}, "sunlight_absorbed_by_an_opaque_piece_percent": 69, "daylight_through_a_10_nm_film_percent": 62, "width_of_hyperbolic_range_eV": 0.25, "absorption_of_a_small_sphere_in_water_um2_per_um3": {"400 to 700 nm": 8.2, "700 to 1350 nm": 7.4}, "mean_interband_ε2_from_800_to_2500_nm": 0.88}, "structure": {"origin_choice": 2, "cell": {"a": 3.878, "c": 8.049}, "sites": [["Ca", "2c", 0.25, 0.25, 0.3486], ["Ir", "2a", 0.75, 0.25, 0], ["P", "2c", 0.25, 0.25, 0.8375], ["N", "2c", 0.25, 0.25, 0.6374]], "relaxed_in": "r²SCAN", "starting_structure": "a guess, made by putting other elements into another crystal's structure, and relaxing or resizing it with learned potentials"}, "ground_state": {"method": "r²SCAN", "program": "dft", "energy_above_hull_meV_per_atom": 0, "magnetic_order": "none"}, "notes_on_the_results": {"notes": ["The free electrons' plasma energy is 3.16 eV (3.5 across c and 2.3 along c). The plasmon is given for light polarised across c, where the crystal conducts best. With the transitions between bands, the lowest plasmon lies at 1.05 eV, where that polarisation's ε₁ rises through zero and ε₂, with the free electrons' part, is 1.1. By axis, the lowest plasmons are: 1.05 eV across c and 0.70 eV along c.", "Up to 8 eV, the mean ε₂ of the transitions between bands has local peaks of 4.7 at 1.8 eV, 10 at 4.4 eV and 7.8 at 6.4 eV. For light polarised across c, the ε₂ of the transitions between bands first reaches 1 at 1.24 eV. It stays under 1 from the plasmon up to 1.24 eV, which is a clear window of 0.19 eV.", "At 633 nm, depending on the polarisation, it reflects 27% across c and 25% along c, a contrast of 2 points.", "Between 0.5 and 5 eV, a small sphere of it in water absorbs with its most prominent peak at 0.94 eV, where its cross-section for each volume is 44 μm² per μm³ and ε is −3.3 + 1.5i for the polarisation that absorbs most. The sphere's plasmon needs ε₁ near −3.5 and a small ε₂.", "From 0.75 eV to 1.00 eV the crystal is hyperbolic: ε₁ is negative for one polarisation and positive for another, and in both larger in size than ε₂. The loss matters least at 0.84 eV, where ε is −7.0 + 2.1i across c and 3.4 + 0.99i along c. Its lower end is set by the positive ε₁, and just beyond it ε is 1.2 + 1.4i along c. Its upper end is set by the negative ε₁, and just beyond it ε is −1.1 + 1.2i across c."]}, "run_times": {"this_property": ["r²SCAN single point with independent-particle optics (8 atoms, 486 k-points, 96 bands, k·p interpolation between the k-points): 61 s on 4 vCPUs (AMD EPYC)."]}}